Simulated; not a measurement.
{"formula": "Mg3SeS2", "space_group": "Immm", "property": "large polarons", "method": {"name": "r²SCAN, by Fröhlich's model and Feynman's solution of it, from the band masses, the Born charges and the vibrations at Γ", "program": "dft", "known_error": "In our tests on six simple semiconductors and halides, the electrons' coupling lay within 20% of the value that follows from measurements in five (listed by Devreese, arXiv:cond-mat/0004497) and was half of it in CuCl (whose measured phonon we took from memory), and holes, edges of d or f bands and compounds of Pb, Bi or Po weren't tested."}, "notes": ["Spin–orbit coupling is left out. Where an edge is made of the levels of Se, other than s levels, it can change that carrier's mass severalfold, and the other values change with the mass.", "Masses are in electron masses, at the polar phonons' energy from each band edge, and α is the Fröhlich coupling. The model leaves out short-range forces, which can trap a carrier whatever its α.", "Here k is in the reciprocal vectors of the cell that is given.", "The remaining notes are on the crystal's structure and ground state.", "The gap in r²SCAN is typically 20 to 30% too narrow, by our tests."], "caution": "Some of these results are doubtful; see the notes after them.", "values": {"electron_frohlich_coupling": null, "electron_polaron_binding_meV": null, "electron_polaron_mass_m_e": null, "hole_frohlich_coupling": 2.67, "hole_polaron_binding_meV": 125, "hole_polaron_mass_m_e": null, "mean_longitudinal_polar_phonon_meV": 45}, "structure": {"cell": {"a": 3.74, "b": 5.302, "c": 11.236}, "sites": [["Mg", "2a", 0, 0, 0], ["Mg", "4i", 0, 0, 0.3254], ["Se", "2d", 0.5, 0, 0.5], ["S", "4j", 0.5, 0, 0.1665]], "relaxed_in": "r²SCAN", "starting_structure": "a calculated one from the Alexandria database"}, "ground_state": {"method": "r²SCAN", "program": "dft", "energy_above_hull_meV_per_atom": 15, "magnetic_order": "none"}, "notes_on_the_results": {"notes": ["ε∞ is 5.18 and ε₀ is 16.1, and 1/ε∞ − 1/ε₀, as a mean over directions, is 0.131. The longitudinal polar modes that screen most lie at about 47 meV.", "Electrons, at the zone-boundary point k = (0.5, 0, 0.5): the conductivity mass is 0.34, and α uses ⟨√m⟩² = 0.34. Summed over the polar modes, α is 1.34, and with a mean phonon of 45 meV the length √(ħ/2mω) is 15.6 Å. The polaron is bound by 61.6 meV, and its mass is 0.44. None of these numbers for the electrons counts as a value, since in r²SCAN another valley at the zone-boundary point k = (0, 0, 1), or a flat stretch of the band, lies within 0.05 eV of their edge, and the model leaves that out.", "Holes, at the zone-boundary point k = (0, 0, 1): the conductivity mass is 0.74, and α uses ⟨√m⟩² = 1.4. Summed over the polar modes, α is 2.67, and with a mean phonon of 45 meV the length √(ħ/2mω) is 7.8 Å. The polaron is bound by 125 meV, and its mass is 1.9. With the band's anisotropy, the coupling adds to the polaron's mass, to first order, as α = 4.28 would in a round band. By direction and band, the masses run from about 0.29 to 14 or more, so one mass stands for them only roughly. The conductivity mass and the polaron's mass are unsure, since they depend on how the band is interpolated and averaged between the calculated directions. The band is no ellipsoid, and by a rough estimate its warping could change the polaron's mass by a tenth to a fifth. So the polaron's mass counts as no value. At 0.56 Å⁻¹ from this edge the band is still within 0.01 eV of it, where even the heaviest fitted mass would put it 0.09 eV away. So the band is flatter along that way than the model takes it to be, or has another valley there, and these carriers' values are rough.", "Each band within 0.12 eV of an edge is calculated out to 0.4 Å⁻¹ from it, and interpolated smoothly between the calculated directions. The conductivity mass is from the carriers' mean squared speed in those bands, by Boltzmann's weights. Their kT is set to two fifths of the phonons' energy, so that a parabolic band's current would be carried at that energy.", "For the coupling and the range of masses, a band is taken as a parabola in each direction, which understates α and the polaron's mass where it flattens further out. Where it doesn't reach the phonons' energy, the parabola is fitted where it comes nearest to that, and is rough. In the coupling, a split-off band counts by its Boltzmann factor at 300 K, or is left out if it's over 0.04 eV away and flat in some direction. A polaron's mass is the conductivity mass times the factor that Feynman's whole solution gives for the ellipsoid that best fits its band."]}, "run_times": {"this_property": ["r²SCAN DFPT Γ-point phonons, permittivity and Born charges with their ground state (6 atoms, 135 k-points, 135-point k-mesh for the density and further k-points of its own for the field's response): 13 s on 16 vCPUs (AMD EPYC).", "r²SCAN single point with band energies, 18 runs (6 atoms, 72 k-points): from 3 s (bands at 7 k-points) to 31 s (bands at 105 k-points) on 4 vCPUs, summing to 2.9 min.", "Together these used 15 vCPU-minutes."]}}